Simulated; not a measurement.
{"material": "amorphous SiO₂/largely crystalline HfO₂ with an oxide layer of V, at 3.6×10¹⁴ cations/cm²", "family": "thinner and thicker dipole layers between amorphous silica and largely crystalline hafnia", "design": {"dopant": "V", "codopant": null, "share": 50, "cations": 4}, "added_cations_1e14_per_cm2": {"V": 3.63}, "method": "Learned potentials made this structure. NEP89 quenched the two films, and PET-MAD relaxed them, and then, with every mass set to 25 u, melted the middle of the stack at 5000 K, held it at 3200 K for 4.5 ps, cooled it to 1400 K in 9 ps and then to 100 K, and relaxed it. r²SCAN at 500 eV (PAW, Γ point, dipole correction) then relaxed it for up to 12 steps, towards 0.12 eV/Å. Atoms tagged 0 stayed where the potentials put them, and those tagged 2 moved as one body. The undoped stacks' and crystalline oxides' values were calculated beforehand in the DFT code, with the same PAW files. A threshold shift is the vacuum step of a blank, which is the same stack with a layer of HfO₂, less this stack's. The blank's layer has as many cations as this one. What HSE06 adds to the blank is taken from a blank with eight. No cell was tested for whether bonds still join the silica to the hafnia.", "check_against_measurements": "At this dose the method failed its check. With La, Al and Y, mean shifts from the blank were 0.165 V off, where predicting no shift gives 0.166, though the three came out in the measured order. From the stack with no layer, which wasn't the check's zero, they were 0.05 V off. The measured values were interpolated or scaled from other doses, and the other elements and quantities are unchecked at this one. No measured shift was compared for V.", "limits": "There is no silicon channel, gate metal or fixed charge, and the layer was put at the interface by hand. The potentials have no explicit long-range electrostatics. PET-MAD's energies favour large dipoles more than r²SCAN's do, so it probably exaggerates differences between layers. The slab's free faces can set its gap. The melt's height is fixed by an assumed volume for each oxide, which the added thickness mostly repeats.", "note": "This is one small glass. Its step scatters from glass to glass by 0.6 to 1.2 V, depending on the layer, so only the mean of many is a prediction. A state's shares are as the DFT code divides it among the atoms, and another division would give other shares.", "zero_of_the_shifts": "The blank only adds HfO₂ to HfO₂, which should shift nothing, yet its vacuum step lies 0.21 ± 0.05 V from that of the stack with no layer, for an unknown cause. So the zero of these shifts is unsure by about that much, and those from the blank were mostly more negative than the measured ones. This layer's mean shift is negative from the blank and positive from the stack with no layer, so the calculation doesn't show which way it moves a threshold.", "threshold_shift_of_all_cells_V": {"mean": -0.183, "standard_error": 0.064, "cells": 127, "mean_from_the_stack_with_no_layer": 0.032}, "r2SCAN": {"vacuum_step_hafnia_less_silica_eV": 0.385, "slab_gap_eV": 2.542, "highest_filled_state_shares": {"O": 0.95, "Si": 0.0, "Hf": 0.04, "V": 0.0}, "lowest_empty_state_shares": {"O": 0.21, "Si": 0.0, "Hf": 0.03, "V": 0.76}, "threshold_shift_V": -0.676, "largest_force_left_eV_per_angstrom": 0.058, "dopants": {"V": {"effective_coordination_number": 3.63, "oxygen_bond_angstrom": 1.712, "share_of_its_oxygens_on_Si": 0.24, "share_of_its_oxygens_on_Hf": 0.59}}, "Si_O_Si_bridges": 43, "oxygens_on_one_Si": 9, "O_O_bonds": 0}, "structure_from_the_learned_potentials": {"cell_angstrom": [10.5, 10.5, 28.0], "elements": "O O O O Si O O Si O Si O Si O O O O O Si Si O O Si Si Si O Si O O O Si O O O Si Si O O O Si O Si O O Si O Si O O Si O O O O O Si O O O O O O Si O Si Si O O O Si O O Si O O Hf O O O O O Hf O Hf Hf O O O Hf Hf O Hf Hf O O Hf Hf O O O O O O O O O Hf O O Hf Hf O O O O O O O Hf O O O Hf Hf Hf O Hf Hf O O O Hf O O O Hf O O O Hf O Hf O Hf O O V O V V V O O O O O O O O", "tags": "11101010110011101010101001111111010100000111000000000001100111001111000111221212221211212222211111112212122121221211212111211122221221122111212211111111111111", "positions_angstrom": [[2.772, 5.678, 11.338], [7.776, 8.241, 9.667], [9.877, 1.065, 11.774], [5.884, 2.443, 5.446], [10.301, 0.57, 10.267], [0.564, 1.267, 5.361], [7.329, 1.759, 12.287], [8.22, 1.629, 8.246], [8.737, 5.895, 9.299], [3.921, 5.282, 10.281], [4.979, 0.571, 7.212], [3.121, 4.092, 7.629], [6.664, 10.049, 11.211], [0.4, 9.71, 9.639], [0.873, 7.206, 12.381], [8.508, 2.124, 5.207], [8.926, 8.821, 12.012], [9.2, 8.319, 5.824], [1.419, 8.496, 8.973], [8.0, 7.351, 5.218], [5.681, 1.37, 9.465], [5.835, 0.018, 8.465], [7.524, 8.655, 11.247], [1.862, 1.843, 8.724], [3.276, 1.653, 5.578], [4.311, 7.878, 8.984], [8.692, 1.302, 9.818], [3.122, 5.013, 8.913], [0.275, 5.035, 10.845], [1.269, 6.29, 11.138], [8.679, 3.568, 10.869], [1.024, 7.158, 9.752], [7.012, 6.582, 7.495], [9.176, 5.135, 10.685], [3.934, 6.487, 6.116], [2.979, 8.739, 9.392], [9.583, 1.3, 7.443], [5.411, 6.386, 5.422], [4.66, 1.943, 6.396], [0.157, 7.94, 5.174], [6.974, 6.236, 5.893], [0.574, 7.054, 15.171], [3.138, 1.899, 9.705], [8.601, 2.059, 11.391], [1.915, 0.639, 7.632], [9.534, 1.0, 5.84], [1.792, 3.168, 7.761], [2.84, 7.321, 5.257], [8.152, 7.243, 8.455], [7.395, 0.229, 8.058], [2.162, 9.77, 5.371], [4.149, 7.168, 7.558], [7.429, 4.682, 5.575], [3.195, 5.057, 6.341], [1.643, 8.293, 5.754], [4.78, 1.534, 11.775], [4.754, 6.678, 10.005], [9.048, 9.944, 5.572], [7.467, 2.858, 7.488], [8.617, 5.867, 12.005], [4.75, 3.875, 10.526], [6.081, 0.669, 12.243], [4.41, 3.12, 7.485], [1.981, 0.748, 5.986], [4.588, 2.236, 10.332], [0.629, 1.811, 9.711], [5.43, 9.046, 8.881], [0.22, 9.692, 14.378], [7.337, 3.072, 5.88], [9.196, 7.953, 7.426], [1.437, 8.235, 7.351], [1.238, 0.181, 15.155], [6.548, 7.608, 12.038], [0.467, 8.504, 19.12], [2.215, 0.517, 22.398], [0.462, 6.915, 22.822], [2.292, 2.775, 17.445], [2.218, 9.763, 20.814], [6.396, 5.346, 13.679], [5.716, 9.771, 20.81], [9.214, 0.518, 22.396], [5.715, 7.244, 21.011], [9.383, 9.846, 18.712], [5.715, 0.52, 22.394], [7.443, 6.025, 19.086], [1.839, 10.18, 16.578], [5.715, 1.994, 21.004], [10.054, 8.063, 13.594], [7.466, 8.357, 21.294], [7.466, 4.475, 22.767], [5.715, 5.77, 22.399], [0.467, 3.103, 21.296], [3.966, 4.474, 22.77], [0.357, 3.323, 19.124], [7.525, 7.312, 17.543], [0.227, 2.035, 17.434], [8.809, 0.988, 17.777], [2.278, 7.8, 17.399], [1.598, 4.655, 13.975], [3.792, 0.438, 18.592], [0.465, 4.473, 22.767], [9.216, 7.239, 21.001], [7.386, 1.88, 15.688], [7.468, 6.917, 22.821], [7.498, 8.825, 19.135], [7.466, 3.107, 21.293], [2.215, 7.236, 21.008], [9.268, 8.534, 17.188], [3.964, 8.355, 21.298], [9.144, 4.7, 18.709], [7.466, 9.725, 22.769], [0.464, 9.723, 22.764], [1.402, 5.181, 16.749], [2.215, 1.986, 21.006], [6.217, 1.085, 18.049], [4.01, 8.515, 19.139], [3.963, 6.916, 22.826], [5.756, 4.78, 18.644], [9.216, 1.989, 21.006], [9.068, 3.324, 17.159], [4.073, 3.373, 19.203], [2.153, 4.523, 18.613], [3.965, 3.106, 21.296], [4.204, 7.228, 16.888], [3.826, 5.7, 18.297], [2.212, 9.585, 18.492], [2.215, 5.766, 22.399], [5.715, 4.522, 20.812], [3.964, 1.666, 22.822], [3.966, 9.724, 22.771], [4.24, 2.091, 17.58], [7.464, 1.668, 22.819], [9.213, 9.767, 20.811], [4.463, 1.062, 15.83], [5.589, 9.814, 18.719], [9.216, 4.516, 20.81], [0.465, 1.664, 22.825], [0.478, 5.821, 18.933], [0.343, 7.101, 17.355], [5.855, 8.581, 17.173], [9.215, 5.769, 22.393], [5.828, 3.376, 17.172], [0.466, 8.352, 21.293], [2.217, 4.515, 20.815], [3.475, 6.246, 15.289], [7.472, 2.266, 17.202], [8.279, 7.296, 14.359], [4.164, 10.376, 14.686], [7.366, 6.462, 13.132], [1.822, 5.732, 15.119], [9.072, 6.018, 17.136], [0.616, 0.505, 18.716], [2.556, 0.283, 14.123], [5.593, 10.446, 13.585], [4.102, 8.88, 15.351], [7.452, 3.452, 19.169], [0.48, 1.555, 15.518], [5.968, 6.094, 17.017]]}, "structure_after_r2SCAN": {"cell_angstrom": [10.5, 10.5, 28.0], "elements": "O O O O Si O O Si O Si O Si O O O O O Si Si O O Si Si Si O Si O O O Si O O O Si Si O O O Si O Si O O Si O Si O O Si O O O O O Si O O O O O O Si O Si Si O O O Si O O Si O O Hf O O O O O Hf O Hf Hf O O O Hf Hf O Hf Hf O O Hf Hf O O O O O O O O O Hf O O Hf Hf O O O O O O O Hf O O O Hf Hf Hf O Hf Hf O O O Hf O O O Hf O O O Hf O Hf O Hf O O V O V V V O O O O O O O O", "tags": "11101010110011101010101001111111010100000111000000000001100111001111000111221212221211212222211111112212122121221211212111211122221221122111212211111111111111", "positions_angstrom": [[2.75, 5.728, 11.295], [7.748, 8.248, 9.637], [9.892, 1.083, 11.764], [5.884, 2.443, 5.446], [10.301, 0.559, 10.268], [0.564, 1.267, 5.361], [7.337, 1.77, 12.27], [8.22, 1.629, 8.246], [8.727, 5.898, 9.299], [3.914, 5.289, 10.281], [4.979, 0.571, 7.212], [3.121, 4.092, 7.629], [6.687, 10.089, 11.121], [0.401, 9.698, 9.639], [0.833, 7.299, 12.283], [8.508, 2.124, 5.207], [8.919, 8.833, 11.962], [9.2, 8.319, 5.824], [1.409, 8.481, 8.974], [8.0, 7.351, 5.218], [5.674, 1.391, 9.441], [5.835, 0.018, 8.465], [7.517, 8.68, 11.214], [1.862, 1.843, 8.724], [3.276, 1.653, 5.578], [4.305, 7.871, 8.99], [8.693, 1.305, 9.812], [3.125, 5.011, 8.908], [0.239, 5.047, 10.882], [1.238, 6.311, 11.108], [8.661, 3.565, 10.822], [0.997, 7.114, 9.682], [7.012, 6.582, 7.495], [9.143, 5.14, 10.696], [3.934, 6.487, 6.116], [2.965, 8.712, 9.407], [9.583, 1.3, 7.443], [5.411, 6.386, 5.422], [4.66, 1.943, 6.396], [0.157, 7.94, 5.174], [6.974, 6.236, 5.893], [0.711, 7.119, 14.988], [3.135, 1.898, 9.705], [8.615, 2.069, 11.388], [1.915, 0.639, 7.632], [9.534, 1.0, 5.84], [1.792, 3.168, 7.761], [2.84, 7.321, 5.257], [8.152, 7.243, 8.455], [7.395, 0.229, 8.058], [2.162, 9.77, 5.371], [4.149, 7.168, 7.558], [7.429, 4.682, 5.575], [3.195, 5.057, 6.341], [1.643, 8.293, 5.754], [4.795, 1.523, 11.764], [4.766, 6.668, 9.991], [9.048, 9.944, 5.572], [7.467, 2.858, 7.488], [8.534, 5.854, 12.0], [4.737, 3.878, 10.523], [6.112, 0.665, 12.207], [4.41, 3.12, 7.485], [1.981, 0.748, 5.986], [4.585, 2.239, 10.334], [0.62, 1.794, 9.69], [5.408, 9.051, 8.866], [0.148, 9.81, 14.2], [7.337, 3.072, 5.88], [9.196, 7.953, 7.426], [1.437, 8.235, 7.351], [1.185, 0.354, 14.879], [6.524, 7.66, 12.015], [0.631, 8.494, 18.88], [2.412, 0.49, 22.135], [0.66, 6.888, 22.559], [2.491, 2.778, 17.203], [2.416, 9.736, 20.551], [6.299, 5.467, 13.687], [5.913, 9.744, 20.547], [9.411, 0.491, 22.133], [5.912, 7.216, 20.748], [9.555, 9.842, 18.472], [5.912, 0.493, 22.132], [7.655, 5.998, 18.81], [1.595, 10.501, 16.436], [5.912, 1.966, 20.742], [10.052, 8.102, 13.581], [7.663, 8.33, 21.031], [7.663, 4.448, 22.504], [5.912, 5.743, 22.136], [0.664, 3.076, 21.033], [4.164, 4.447, 22.508], [0.552, 3.292, 18.834], [7.728, 7.285, 17.261], [0.504, 1.939, 17.174], [9.025, 0.946, 17.47], [2.394, 7.98, 17.124], [1.935, 4.814, 13.785], [3.979, 0.426, 18.233], [0.662, 4.446, 22.504], [9.413, 7.212, 20.738], [7.588, 1.874, 15.401], [7.665, 6.89, 22.558], [7.688, 8.808, 18.869], [7.663, 3.08, 21.03], [2.412, 7.209, 20.745], [9.458, 8.525, 16.938], [4.161, 8.328, 21.035], [9.354, 4.648, 18.447], [7.663, 9.698, 22.506], [0.661, 9.695, 22.502], [1.714, 5.277, 16.523], [2.412, 1.959, 20.743], [6.387, 1.07, 17.723], [4.213, 8.507, 18.83], [4.16, 6.889, 22.563], [5.965, 4.784, 18.398], [9.414, 1.962, 20.744], [9.275, 3.288, 16.886], [4.28, 3.379, 18.927], [2.351, 4.501, 18.375], [4.162, 3.079, 21.033], [4.38, 7.329, 16.828], [4.003, 5.748, 18.128], [2.346, 9.678, 18.286], [2.412, 5.739, 22.136], [5.912, 4.494, 20.549], [4.162, 1.639, 22.559], [4.164, 9.697, 22.508], [4.487, 2.124, 17.317], [7.661, 1.64, 22.557], [9.41, 9.739, 20.548], [4.426, 1.462, 15.394], [5.802, 9.817, 18.452], [9.413, 4.489, 20.547], [0.662, 1.637, 22.562], [0.686, 5.795, 18.709], [0.527, 7.119, 17.188], [6.083, 8.597, 16.906], [9.412, 5.742, 22.13], [6.078, 3.4, 16.911], [0.663, 8.325, 21.03], [2.415, 4.488, 20.552], [3.685, 6.538, 15.08], [7.719, 2.259, 16.918], [8.261, 7.334, 14.37], [4.166, 10.556, 14.534], [7.324, 6.524, 13.134], [2.081, 5.905, 14.927], [9.298, 5.991, 16.896], [0.772, 0.524, 18.67], [2.533, 0.27, 13.901], [5.652, 10.368, 13.51], [4.109, 9.287, 15.544], [7.66, 3.412, 18.903], [0.54, 1.8, 15.132], [6.112, 6.12, 16.805]]}, "run_times": ["melt and quench of 2 cells with the learned potential PET-MAD, 64 runs (158 atoms): 4,164 to 5,514 s each on 4 vCPUs (AMD EPYC).", "r²SCAN relaxation, 128 runs (158 atoms): 107 to 878 s each on 16 vCPUs (AMD EPYC, Intel Xeon).", "HSE06 single point, 4 runs (158 atoms): 490 to 1,251 s each on 16 vCPUs (AMD EPYC, Intel Xeon)."]}